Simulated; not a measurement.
{"formula": "NiPtTaO6", "space_group": "P4_2nm", "property": "electric field gradients and quadrupole couplings", "method": {"name": "r²SCAN+U (U = 2.4 eV on Ni)", "program": "our DFT code", "known_error": "In our tests on 74 crystals, none a known magnet or with a U, 83 quadrupole couplings lay typically 10% from the measured ones, but small ones can be far off, and in four salts with nearly degenerate d orbitals Fe's Mössbauer splittings were mostly 1.6 to 3 times too large."}, "notes": ["The gradients are for atoms at rest. Vzz is the tensor's principal value of largest size. A coupling is the size of eQVzz/h, for the isotope's tabulated quadrupole moment Q (Stone, IAEA, INDC(NDS)-0833, 2021). A site's number counts its element's sites in the structure's order.", "Spin–orbit coupling is left out, which can move the gradients at and beside Pt and Ta. In our tests it moved some heavy elements' by next to nothing, and Bi's in Bi₂Se₃ by over half.", "The gradient at Ni is less sure than the known error says. In our repeats of gradients over 0.3 × 10²¹ V/m² that passed our other checks, our DFT code's and VASP's sizes differed by over a quarter at 17 of 48 sites of Ni and 12 of 44 of Ir, against 4% of all others.", "The gradients are those of the magnetic state, whose order, uneven filling of the orbitals or slight distortion can give a site a gradient or an asymmetry that the structure's symmetry forbids. Where it makes a site's atoms differ, the largest is given. An NQR line leaves out the hyperfine field of that order, which would split it.", "The remaining notes are on the crystal's structure and ground state.", "r²SCAN+U can choose the wrong magnetic order, or give one to a crystal that really has none."], "caution": "Some of these results are doubtful; see the notes after them.", "values": {"sites": {"Ni": {"Vzz_1e21_V_per_m2": -0.33, "asymmetry": 0.35, "isotope": "61Ni", "quadrupole_coupling_size_MHz": 1.29, "highest_NQR_line_MHz": 0.658}, "Pt": {"Vzz_1e21_V_per_m2": null}, "Ta": {"Vzz_1e21_V_per_m2": -9.51, "asymmetry": 0.94, "isotope": "181Ta", "quadrupole_coupling_size_MHz": 729, "highest_NQR_line_MHz": 142}, "O1": {"Vzz_1e21_V_per_m2": 10.3, "asymmetry": 0.19, "Vzz_axis": "towards a neighbouring Pt", "isotope": "17O", "quadrupole_coupling_size_MHz": 6.37, "highest_NQR_line_MHz": 1.9}, "O2": {"Vzz_1e21_V_per_m2": 9.13, "asymmetry": 0.18, "Vzz_axis": "towards a neighbouring Pt", "isotope": "17O", "quadrupole_coupling_size_MHz": 5.65, "highest_NQR_line_MHz": 1.68}, "O3": {"Vzz_1e21_V_per_m2": 9.9, "asymmetry": 0.23, "Vzz_axis": "at right angles to c (towards a neighbouring Pt)", "isotope": "17O", "quadrupole_coupling_size_MHz": 6.13, "highest_NQR_line_MHz": 1.82}}}, "structure": {"cell": {"a": 4.648, "c": 9.18}, "sites": [["Ni", "2a", 0, 0, 0], ["Pt", "2a", 0, 0, 0.3341], ["Ta", "2a", 0, 0, 0.6715], ["O", "4c", 0.1909, 0.1909, 0.5028], ["O", "4c", 0.1956, 0.1956, 0.1711], ["O", "4c", 0.2032, 0.2032, 0.8279]], "relaxed_in": "r²SCAN+U (U = 2.4 eV on Ni)", "starting_structure": "a calculated one from the Alexandria database"}, "ground_state": {"method": "r²SCAN+U", "program": "our DFT code", "energy_above_hull_meV_per_atom": 51, "magnetic_order": "ferromagnetic"}, "notes_on_the_results": {"notes": ["In 10²¹ V/m², Vzz comes out as −12.6 (asymmetry 0.35) at Pt. That isn't given as a value, since it's what is left of large parts that cancel, on which our codes have disagreed.", "By Löwdin's projections, O1's p orbital along the axis of Vzz holds 1.50 electrons, and the two across it 1.72 each on average; O2's p orbital along the axis of Vzz holds 1.51 electrons, and the two across it 1.72 each on average; O3's p orbital along the axis of Vzz holds 1.51 electrons, and the two across it 1.73 each on average. These counts move charge from anions to cations, so they compare only between sites with like neighbours, and to about 0.03 electron. In our tests such counts followed large changes of a gradient, but not always those of about 10%.", "At Ni and Ta, a coarser mesh of k-points may change the gradient by up to a quarter, or by 0.04 × 10²¹ V/m² where it is small.", "Where the asymmetry is near 1, Vzz's sign and axis say little.", "The remaining notes are on the crystal's structure and ground state.", "The electrons with a U may settle in several states, and this is the lowest that a search found in this cell.", "The crystal comes out as a metal with its U, which suits insulators: a U favours moments, and an order of charges or orbitals that would open a gap can be missed.", "Spin–orbit coupling takes the ground state's density of states at the Fermi level from 0.30 to 0.39 per eV per atom."]}, "run_times": {"this_property": ["Our DFT code, r²SCAN+U single point with electric field gradients, 2 runs (18 atoms, spin-polarised): 45 s (432 k-points) and 75 s (968 k-points) on 16 vCPUs (AMD EPYC).", "Our DFT code, r²SCAN+U single point (18 atoms, 432 k-points, spin-polarised): 72 s on 16 vCPUs (AMD EPYC).", "Together these used 51 vCPU-minutes."]}}